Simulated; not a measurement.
{"formula": "RaSr2(PO4)2", "space_group": "R-3m", "property": "spin–orbit splittings at the band edges", "method": {"name": "r²SCAN with spin–orbit coupling", "program": "dft", "known_error": "In our tests on 11 semiconductors with no atom heavier than tellurium, r²SCAN's split-off energies were typically 5% under the measured ones (in Carrier and Wei, arXiv:cond-mat/0403409), while its gaps are usually too narrow, and its spin splittings have had only one test against measurement (Sakano et al., arXiv:1205.3005)."}, "notes": ["The bands, and so the gap, were made self-consistent with spin–orbit coupling, with no atom moved.", "The crystal has an inversion, which with time reversal keeps every level twofold, so no band's spins are split.", "Coordinates of k are in the reciprocal axes of the conventional cell.", "The remaining notes are on the crystal's structure and ground state.", "Nearly all the compounds of Ra from which the hull is built are copies of like elements' compounds, so a missing competing phase is likelier than usual.", "The gap in r²SCAN is typically 20 to 30% too narrow, by our tests."], "structure": {"cell": {"a": 5.481, "c": 20.539}, "sites": [["Ra", "3a", 0, 0, 0], ["Sr", "6c", 0, 0, 0.2082], ["P", "6c", 0, 0, 0.412], ["O", "6c", 0, 0, 0.3369], ["O", "18h", 0.1531, 0.8469, 0.562]], "relaxed_in": "r²SCAN", "starting_structure": "a guess, made by putting other elements into another crystal's structure, with its cell estimated from like compounds, by learned potentials and a fit to DFT's volumes"}, "values": {"r²SCAN_gap_without_the_coupling_eV": 6.06, "r²SCAN_gap_with_the_coupling_eV": 6.02, "valence_top_at": "near k = (0.36, 0.27, 0.5)", "conduction_bottom_at": "Γ", "valence_spin_splitting_meV": 0, "valence_spin_splitting_coefficient_α_eV_Å": 0, "conduction_spin_splitting_meV": 0, "conduction_spin_splitting_coefficient_α_eV_Å": 0}, "ground_state": {"method": "r²SCAN", "program": "dft", "energy_above_hull_meV_per_atom": 29, "magnetic_order": "none"}, "notes_on_the_results": {"notes": ["Without the coupling, neither edge is a threefold level that lies clear of the other bands, so no split-off energy is given."]}, "run_times": {"this_property": ["r²SCAN+SOC single point with band energies (13 atoms, 108 k-points, with a search for the band edges over many further k-points): 2.4 min on 16 vCPUs (Intel Xeon)."]}}